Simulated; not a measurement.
{"title": "A matched pair for the selective deposition of Ru: Ru(PhEt)(Et-chd), with no inhibitor, on oxidised TiN and on SiO₂", "precursor": "Ru(PhEt)(Et-chd) [(1-ethyl-1,4-cyclohexadiene)(ethylbenzene)ruthenium]", "co-reactant": "H₂ [hydrogen]", "series": ["Selective deposition: Ru(PhEt)(Et-chd) [(1-ethyl-1,4-cyclohexadiene)(ethylbenzene)ruthenium], with no inhibitor, on two surfaces. The first is each member in turn, and the second is amorphous SiO₂ with 4.1 OH per nm²", "Selective deposition: each precursor, with no inhibitor, on two surfaces. The first is TiN(111), with a full layer of O in the places of the next N, and H on one O in three, and the second is amorphous SiO₂ with 4.1 OH per nm²"], "method": "Plane-wave PAW DFT, on periodic slabs. Learned potentials quenched any glass and proposed the poses and paths, and r²SCAN+rVV10 refined the lowest, so it gives the structures, bond lengths and charges. The other functionals' energies are single points on those structures, with hybrids only where the slab has a gap. A lower pose or path may exist, and only a few sorts of first reaction were searched.", "known_errors": "Such calculations failed our test of whether they predict a measured selectivity. A kinetic rule, which we fixed beforehand, turned their energies into a call of growth on one surface, on the other, or with no selectivity. It was right for 22 of 50 published cases (44%), where always saying “no selectivity” is right for 25. Of the 25 selective cases it got 6 and had 3 backwards, and it called 9 of the other 25 selective. Where all the functionals agreed it was right for 19 of 38. On 24 further cases it got 11, as does that same guess. This tests the slabs, the energies and that rule together, and says nothing of any one energy's accuracy. The simpler comparisons of rates that are given here weren't tested themselves, and neither they nor the methods' agreement should be read as a forecast of whether or where a film grows. Each surface is one small, ideal patch, which is taken to stay as it is. A rate is that of the most reactive site that was found, however scarce, so a face with few such sites can seem as reactive as one with many. Steps, grain boundaries, dirt, later reactions, the precursor's decomposition in the gas and the growth of nuclei are left out, so a ratio of first steps' rates isn't a film's selectivity. This method's transition states missed our check against measurements: r²SCAN+rVV10 put 18 of 19, mostly of small molecules on silicon and metals, lower against the gas than experiments do, and was off by 0.38 eV on average (76% of their mean size, or 3.7 decades in a rate at 250 °C), and rev-vdW-DF2 by 0.30 eV (59%). A second check judged r²SCAN+rVV10's mean errors by pass marks that we fixed beforehand. Its measurements are mostly of small molecules, and its desorptions mostly of weakly bound ones, near 200 K. The 55 free-energy barriers to desorption from metals were 22% off, mostly too high, which passes, but is no better than guessing one value for all (rev-vdW-DF2 was 30% off, mostly too low, and misses). Without Au and Ag r²SCAN+rVV10's error is 32%, which would miss. The 31 on bare oxides and graphite were 18% off, which passes (rev-vdW-DF2 was 29% off, and misses). The 20 prefactors of desorption were 1.5 decades off, mostly too high, which only just passes, but is no better than guessing one value for all. The 16 free-energy barriers to a first reaction on metals were 26% off, mostly too low, which misses (rev-vdW-DF2 was 26% off, mostly too low, and misses). The 14 free-energy barriers to a layer's decomposition on metals were 51% off, mostly too high, which misses, and is no better than guessing one value for all (rev-vdW-DF2 was 50% off, and misses). The worst was four times too high, in a perfect layer that left its fragments no free site, and 3 more layers gave no value. The 10 chances that a precursor reacts at a collision were 4.2 decades off, too high in 8, which misses, and is no better than guessing one value for all (rev-vdW-DF2 was 4.0 decades off, too high in 8, and misses). About half of those references are our estimates from the dose that saturates a face, whereas the calculation is for its best site. The 12 chances that H₂ or CH₄ reacts at a collision with a metal were 1.6 decades off, too high in 12, which passes (rev-vdW-DF2 was 1.0 decades off, too high in 10, and passes). The 43 full layers' densities were 27% off, which misses. On metals the outcome was right for 42 of 43 molecules that react on heating, and 18 of 27 that leave whole, which misses. Another 5 of its slowest cases hadn't ended. No rate was checked for a precursor of Mo, Ru or Hf, on a native oxide, or for any precursor on a layer. Our oxidised TiN ends in a closed, ordered layer, in which each O is bonded to three Ti, with no terminal OH or open Ti. In r²SCAN+rVV10 at 250 °C, eight inhibitors reacted 3 to 26 decades more slowly on it than on our amorphous TiO₂, so a real, disordered oxide on TiN may be far more reactive. The SiO₂ slab isn't in its lowest form. The values here count from the slab as it was prepared, unless they say otherwise.", "definitions": "Energies are electronic ones, in eV, with no zero-point term. A binding energy, a top and a reaction energy count from the surface and the molecule apart, and are negative where they lie lower. A reaction's top is its highest saddle, or what stands in for one, and its products may lie higher still. Its barrier is that top above the whole molecule's bound state, as it's given. No barrier was searched between that state and the gas or a path's start, so the desorption barrier is taken as the binding's size. A reaction's values are those of the site where its path was followed, and its product may lie lower at another. A table of the fastest reaction's rates takes each method's own fastest at each temperature. Where an earlier saddle is given, though, it does lie between the gas and the bound state, and the top is the highest after it. A star marks what is bound to the surface, and ·H a molecule or ligand that has taken up a hydrogen.", "rates": {"about": "Rates are by transition-state theory, from each named method's energies on r²SCAN+rVV10's structures, with a value for each temperature. The spread is the range of the methods' logarithms. rev-vdW-DF2 and optB88-vdW are close kin, so their agreement shows little. Gases are ideal, with their translation, rigid rotation, symmetry number and spin. Calculated vibrations are r²SCAN+rVV10's harmonic ones, of the whole molecule and of the surface's light atoms that it engages. A small imaginary one counts as real, and any under 50 cm⁻¹ is raised to that. Estimated vibrations come from a rule of ours, which turns a gas's rigid motions into soft vibrations and is fitted to calculated ones, so their prefactors are only typical ones. On 919 calculated states, most of them outside that fit, it misses the free energy's thermal part by 12% on average (about 13-fold in a rate at 280 °C), and by far more with bulky ligands, so it's shifted to match a like calculated state where there is one. Where H₂ meets a precursor's fragment, the estimate for a top or an added product is instead the median of the like calculated ones, which misses those by 7% on average. Every site is taken to cover 0.2 nm², to match the calculated one, to ignore its neighbours and to trap each molecule that strikes it while it's empty. Desorption follows from that by detailed balance. Where an earlier saddle lies between the gas and the bound molecule, desorption has to cross that too. “At once” marks a constant over kT/h, about 10¹³ s⁻¹, where this theory fails and no spread is given. A reaction's rate is how fast an unreacted site is converted for good, if that were its only reaction. A product can fall back until its by-product leaves, or until a further step uses it up, which is assumed to take a second. Only the time that a site spends unreacted is counted, so a rate can exceed that step's. The rate includes the wait for a molecule, so it can't exceed the collisions, and methods that all reach that limit may still differ on the barrier. Tunnelling, other conformers and a weakly bound molecule's free gliding are left out, so the spread isn't the whole error. These are single steps on an ideal face, and not rates of growth.", "celsius": [150, 250, 350], "pressures_Pa": {"co-reactant": 100}}, "surfaces": {"oxidised TiN": {"is": "TiN(111), with a full layer of O in the places of the next N, and H on one O in three", "note": "The full, ordered layer is an idealised ending.", "work_function_eV": {"r²SCAN+rVV10": 3.53}}, "SiO₂": {"is": "amorphous SiO₂ with 4.1 OH per nm²", "note": "This is one patch of 1.5 nm² of one glass, whose sites differ from each other and from other patches'. It has strained small rings, and hollows about 5 Å deep.", "its_form_here": "These are the values of another form of the surface, 0.02 eV below the prepared one in r²SCAN+rVV10, to which it relaxed once a molecule was taken off.", "slab's_band_edges_from_the_vacuum_eV": {"r²SCAN+rVV10": {"highest_filled": -7.92, "lowest_empty": -1.73}, "HSE06-D3(BJ)": {"highest_filled": -8.86, "lowest_empty": -1.54}}}}, "precursor_on_the_clean_surfaces": {"oxidised TiN": {"cell": "0.93 nm², 112 atoms before the gas, 3×3 k-points and 540 eV", "doubts": ["Some of these results are doubtful; see the notes after them."], "whole_molecule": {"shortest_distances_Å": {"its H to the face's Ti": 2.89}, "its_most_stretched_bond": "Ru–C, by 3%", "bader_charge_of_the_bound_molecule_e": 0.05, "binding_energy_eV": {"r²SCAN+rVV10": -1.4, "rev-vdW-DF2": -1.22, "optB88-vdW": -1.6, "spread": "0.38 eV (27%)"}, "vibrations": "calculated", "desorption": {"log10_rate_constant_per_second": {"r²SCAN+rVV10": [3.1, 6.1, 8.1], "rev-vdW-DF2": [5.3, 7.9, 9.6], "optB88-vdW": [0.7, 4.2, 6.5], "spread": [4.6, 3.7, 3.1]}}}, "fastest_reaction_by_r²SCAN+rVV10_at_250_C": {"equation": "Ru(PhEt)(Et-chd) → Ru(PhEt)* + Et-chd, with further changes of bonds", "doubts": ["Some of these results are doubtful; see the notes after them."], "sort": "loss of its Et-chd to the gas", "lengths_at_its_top_Å": {"Ru–C, parting": 3.45, "Ru–O, forming": 3.47}, "barrier_eV": {"rev-vdW-DF2": 1.33}, "top_eV": {"r²SCAN+rVV10": -0.1, "rev-vdW-DF2": 0.12, "optB88-vdW": -0.3, "spread": "0.42 eV (420%)"}, "vibrations": "calculated and estimated", "notes_on_the_results": {"doubts": ["A constrained structure stands in for its transition state, so its rate is rough.", "Bonds other than its own changed too, and the energies include that."]}}, "other_reactions": [{"equation": "O–H* + Ru(PhEt)(Et-chd) → O–Ru(Et-chd)(PhEt·H)*", "doubts": ["Some of these results are doubtful; see the notes after them."], "r²SCAN+rVV10": {"top_eV": 0.02, "reaction_energy_eV": -0.28}, "notes_on_the_results": {"doubts": ["At 250 °C its product mostly falls back.", "A stretch of its way has no located saddle, and a higher one may lie there.", "Its path passes through a reacted state 0.7 eV below its product in r²SCAN+rVV10, in which the new bonds aren't yet those of the equation. The reaction may stop there, and that earlier step has no rate of its own here.", "On its path the molecule comes near its periodic image, so the values include that contact."]}}, {"equation": "O–H* + Ru(PhEt)(Et-chd) → O–Ru(PhEt)(Et-chd·H)*", "doubts": ["Some of these results are doubtful; see the notes after them."], "r²SCAN+rVV10": {"top_eV": 0.33, "reaction_energy_eV": -0.59}, "notes_on_the_results": {"doubts": ["At 250 °C its product mostly falls back.", "Its saddle is that of one stage of the reaction, and wasn't joined to the reactants and the product, so a higher one may lie on the way.", "On its path the molecule comes near its periodic image, so the values include that contact."]}}, {"equation": "Ru(PhEt)(Et-chd) → C₁₆H₂₁Ru* + H*, by C–H scission", "doubts": ["Some of these results are doubtful; see the notes after them."], "r²SCAN+rVV10": {"top_eV": 1.86, "reaction_energy_eV": 1.14}, "notes_on_the_results": {"doubts": ["At 250 °C its product mostly falls back.", "On its path the molecule comes near its periodic image, so the values include that contact."]}}], "notes_on_the_results": {"doubts": ["The bound molecule comes within 2.5 Å of its periodic image, so its energy includes that contact."]}}}, "co_reactant_on_the_clean_surface": {"oxidised TiN": {"cell": "0.93 nm², 112 atoms before the gas, 3×3 k-points and 540 eV", "whole_molecule": {"shortest_distances_Å": {"its H to the face's H": 2.23}, "bader_charge_of_the_bound_molecule_e": 0.0, "binding_energy_eV": {"r²SCAN+rVV10": -0.08, "rev-vdW-DF2": -0.08, "optB88-vdW": -0.1, "spread": "0.02 eV"}, "vibrations": "calculated", "desorption": {"log10_prefactor_per_second_at_250_C": 12.7, "log10_rate_constant_per_second": {"r²SCAN+rVV10": [12.8, 12.8, 12.8], "rev-vdW-DF2": [12.8, 12.8, 12.8], "optB88-vdW": [12.6, 12.6, 12.6], "spread": [0.2, 0.2, 0.2]}}}, "fastest_reaction_by_r²SCAN+rVV10_at_250_C": {"equation": "OH* + H₂ → H* + H₂O", "sort": "condensation of its H–H with the face's O–H group", "lengths_at_its_top_Å": {"H–H, parting": 1.14, "H–O, forming": 1.04, "Ti–H, forming": 1.76}, "barrier_eV": {"r²SCAN+rVV10": 2.64, "rev-vdW-DF2": 2.62, "optB88-vdW": 2.71, "spread": "0.09 eV (3%)"}, "top_eV": {"r²SCAN+rVV10": 2.56, "rev-vdW-DF2": 2.54, "optB88-vdW": 2.6, "spread": "0.06 eV (2%)"}, "reaction_energy_with_the_by_product_in_the_gas_eV": {"r²SCAN+rVV10": 1.66, "rev-vdW-DF2": 1.53, "optB88-vdW": 1.62, "spread": "0.13 eV (8%)"}, "desorption_barrier_of_the_by_product_eV": {"r²SCAN+rVV10": 0.65, "rev-vdW-DF2": 0.59, "optB88-vdW": 0.62, "spread": "0.06 eV (9%)"}, "vibrations": "calculated"}, "log10_rate_of_the_fastest_reaction_per_site_per_second": {"r²SCAN+rVV10": [-27.7, -21.6, -17.6], "rev-vdW-DF2": [-27.4, -21.4, -17.4], "optB88-vdW": [-28.1, -22.0, -17.9], "spread": [0.7, 0.6, 0.5]}, "other_reactions": [{"equation": "H₂ → H* + H*", "r²SCAN+rVV10": {"top_eV": 2.7}}]}}, "co_reactant_on_what_the_precursor_leaves_at_250_C": {"oxidised TiN": {"cell": "0.93 nm², 131 atoms before the gas, 3×3 k-points and 540 eV", "doubts": ["Some of these results are doubtful; see the notes after them."], "whole_molecule": {"shortest_distances_Å": {"its H to the face's Ru": 1.69}, "its_most_stretched_bond": "H–H, by 21%", "bader_charge_of_the_bound_molecule_e": 0.05, "binding_energy_eV": {"r²SCAN+rVV10": -0.49, "rev-vdW-DF2": -0.38, "optB88-vdW": -0.36, "spread": "0.13 eV (27%)"}, "vibrations": "calculated", "desorption": {"log10_prefactor_per_second_at_250_C": 14.8, "log10_rate_constant_per_second": {"r²SCAN+rVV10": [7.7, 9.1], "rev-vdW-DF2": [9.6, 10.5], "optB88-vdW": [9.3, 10.3, 11.1]}}}, "fastest_reaction_by_r²SCAN+rVV10_at_250_C": {"equation": "RuH(PhEt)* + H₂ → RuH(H₂)* + PhEt, with the co-reactant's H–H bond parted", "doubts": ["Some of these results are doubtful; see the notes after them."], "sort": "displacement of the fragment's PhEt", "lengths_at_its_top_Å": {"Ru–C, parting": 2.16, "Ru–H, forming": 2.79}, "barrier_eV": {"r²SCAN+rVV10": 1.37, "rev-vdW-DF2": 1.29, "optB88-vdW": 1.17, "spread": "0.20 eV (15%)"}, "reaction_energy_with_the_by_product_in_the_gas_eV": {"r²SCAN+rVV10": 1.25, "rev-vdW-DF2": 1.22, "optB88-vdW": 1.28, "spread": "0.06 eV (5%)"}, "the_same_with_the_product_settled_to_a_lower_form_which_the_rates_do_not_use_eV": {"r²SCAN+rVV10": 1.12, "rev-vdW-DF2": 1.11, "optB88-vdW": 1.17, "spread": "0.06 eV (5%)"}, "desorption_barrier_of_the_by_product_eV": {"r²SCAN+rVV10": 1.34, "rev-vdW-DF2": 1.17, "optB88-vdW": 1.34, "spread": "0.17 eV (13%)"}, "vibrations": "calculated and estimated", "log10_prefactor_per_second_at_250_C": 15.9, "notes_on_the_results": {"doubts": ["Its saddle is very loose, or another motion's."]}}, "log10_rate_of_the_fastest_reaction_per_site_per_second": {"r²SCAN+rVV10": [-5.1, -2.9, -1.5], "rev-vdW-DF2": [-5.5, -3.3, -1.7], "optB88-vdW": [-4.9, -2.5, -1.0], "spread": [0.6, 0.8, 0.7]}, "other_reactions": [{"equation": "RuH(PhEt)* + H₂ → RuH₂(PhEt)* + H*, with that H on an atom that held the fragment", "r²SCAN+rVV10": {"earlier_saddle_on_the_way_to_the_bound_molecule_eV": 0.12, "reaction_energy_eV": -0.45}, "notes_on_the_results": {"doubts": ["At 250 °C its product mostly falls back.", "The bound molecule, or a like form of it, lies on its path, past a saddle at +0.12 eV in r²SCAN+rVV10. That saddle counts in the rate from the gas and in desorption, though another way in might be lower. The top that is given is the highest after it, and its vibrations are estimated."]}}, {"equation": "RuH(PhEt)* + H₂ → RuH₂(PhEt·H)*", "doubts": ["Some of these results are doubtful; see the notes after them."], "r²SCAN+rVV10": {"reaction_energy_eV": -0.22}, "notes_on_the_results": {"doubts": ["At 250 °C its product mostly falls back.", "Its path passes through a reacted state 0.4 eV below its product in r²SCAN+rVV10, in which the new bonds aren't yet those of the equation. The reaction may stop there, and that earlier step has no rate of its own here."]}}], "notes_on_the_results": {"doubts": ["The face has rearranged under the bound molecule, in that 1 of its Ru–O bonds parted. The binding includes that, and no barrier to it was searched for.", "The bound molecule has a bond far longer than in the gas (H–H, by 21%), so it's only loosely called whole."]}}, "SiO₂": {"cell": "1.45 nm², 140 atoms before the gas, 1×1 k-points and 540 eV", "whole_molecule": {"shortest_distances_Å": {"its H to the face's O": 2.64}, "bader_charge_of_the_bound_molecule_e": 0.0, "binding_energy_eV": {"r²SCAN+rVV10": -0.07, "rev-vdW-DF2": -0.08, "optB88-vdW": -0.11, "HSE06-D3(BJ)": -0.09, "ωB97M-V": -0.09, "spread": "0.04 eV"}, "vibrations": "calculated", "desorption": {"log10_rate_constant_per_second": {"r²SCAN+rVV10": ["at once", "at once", "at once"], "rev-vdW-DF2": ["at once", "at once", "at once"], "optB88-vdW": [12.9, 12.9, 13.0], "HSE06-D3(BJ)": ["at once", "at once", 13.1], "ωB97M-V": ["at once", "at once", 13.1]}}}, "fastest_reaction_by_r²SCAN+rVV10_at_250_C": {"equation": "Ru(PhEt)(Et-chd·H)* + H₂ → RuH(PhEt)(Et-chd·H)* + H*, with that H on an atom that held the fragment, and then RuC₁₆H₂₄ leaves to the gas", "doubts": ["Some of these results are doubtful; see the notes after them."], "sort": "scission of its H–H bond across the fragment's bond to the face", "lengths_at_its_top_Å": {"H–H, parting": 0.75, "H–O, forming": 2.53, "Ru–H, forming": 3.1}, "barrier_eV": {"r²SCAN+rVV10": 0.83, "rev-vdW-DF2": 0.83, "optB88-vdW": 0.8, "HSE06-D3(BJ)": 0.71, "ωB97M-V": 0.74, "spread": "0.12 eV (14%)"}, "reaction_energy_with_the_by_product_in_the_gas_eV": {"r²SCAN+rVV10": 1.11, "rev-vdW-DF2": 1.04, "optB88-vdW": 1.51, "HSE06-D3(BJ)": 1.09, "ωB97M-V": 1.23, "spread": "0.47 eV (42%)"}, "desorption_barrier_of_the_by_product_eV": {"r²SCAN+rVV10": 1.49, "rev-vdW-DF2": 1.35, "optB88-vdW": 1.76, "HSE06-D3(BJ)": 1.61, "ωB97M-V": 1.59, "spread": "0.41 eV (28%)"}, "vibrations": "calculated and estimated", "log10_prefactor_per_second_at_250_C": 12.2, "notes_on_the_results": {"doubts": ["Its saddle is very loose, or another motion's.", "Its by-product was taken away and the rest relaxed. A short scan of any bond that held it met nothing harder than the reaction itself, but no saddle was searched for, so the rate is an upper limit.", "A path with a saddle 0.68 eV lower was passed over, for its poorer product or its other stages."]}}, "log10_rate_of_the_fastest_reaction_per_site_per_second": {"r²SCAN+rVV10": [-4.1, -2.4], "rev-vdW-DF2": [-4.1, -2.4], "optB88-vdW": [-3.3, -1.9], "HSE06-D3(BJ)": [-1.9, -0.7, 0.1], "ωB97M-V": [-3.2, -1.7, -0.4]}, "other_reactions": [{"equation": "Ru(PhEt)(Et-chd·H)* + H₂ → RuH(PhEt)* + Et-chd·H₂", "r²SCAN+rVV10": {"reaction_energy_with_the_by_product_in_the_gas_eV": 0.34}, "notes_on_the_results": {"doubts": ["A path with a saddle 0.34 eV lower was passed over, for its poorer product or its other stages."]}}, {"equation": "Ru(PhEt)(Et-chd·H)* + H₂ → Ru(Et-chd·H)(H₂)* + PhEt", "doubts": ["Some of these results are doubtful; see the notes after them."], "r²SCAN+rVV10": {"reaction_energy_with_the_by_product_in_the_gas_eV": 1.36}, "notes_on_the_results": {"doubts": ["Its top is a constrained structure, and no saddle."]}}]}}, "comparison": {"about": "These are calculated steps on ideal slabs, and no forecast of whether or where a film grows, even where the methods agree. A rule that we built on such steps called 22 of 50 published cases of selective deposition rightly (44%), where always saying “no selectivity” gets 25. What follows comes from the same states as the rates above. The precursor's uptake is how often an empty site gains it for at least a second. Where the bound molecule stays that long, every collision is assumed to count, less any that a calculated saddle before that state turns back. Otherwise it's the collisions times the chance of its likeliest reaction that leaves its central atom there. It has a range where a product can fall back or carry that atom off, or where the whole molecule, if it ignored its neighbours, would fill most sites but leaves within a second, as the further step that uses that state up takes a second or no time. Where r²SCAN+rVV10 has a by-product leave within that second, its calculated exit is the further step, and gives no range.", "log10_of_the_precursor's_uptake_on_oxidised TiN_over_that_on_SiO₂": {"r²SCAN+rVV10": ["-8.7 to 4.4", "-8.4 to -1.2", "-7.6 to 0.0"], "rev-vdW-DF2": ["-10.8 to -4.7", "-9.3 to -1.5", "-8.1 to -0.9"], "optB88-vdW": ["-5.4 to 0.9", "-6.6 to -2.1", "-6.8 to -1.0"], "spread": [9.1, 2.7]}, "at_250_C": "By r²SCAN+rVV10, on oxidised TiN the precursor is taken up by reacting (Ru(PhEt)(Et-chd) → Ru(PhEt)* + Et-chd, with further changes of bonds), at very roughly 10^-5 s⁻¹. On oxidised TiN the top is no saddle, so the rate is rough. On SiO₂ the precursor is taken up by reacting (O–H* + Ru(PhEt)(Et-chd) → O–Ru(PhEt)(Et-chd·H)*), at very roughly 10^-3 s⁻¹, or at very roughly 10^4 s⁻¹ if that product, which can fall back, is used up at once. On SiO₂ the top is approximate, so the rate is rough. On SiO₂ part of that reaction's way has no calculated top, so the rate may be too high. On SiO₂ that reaction may have an easier way than the one that is given, so the rate may be too low. Its calculated uptake is at least tenfold faster on SiO₂ by all 3 methods."}, "run_times": {"about": "Measured hours of all the calculations that this pair draws on, most of which other records share. A card is a GPU.", "programs": ["dft", "dft", "PET-MAD-S 1.6.0", "simple-dftd3 1.7"], "r²SCAN+rVV10": {"core_hours": 2955.78, "card_hours": 0.68}, "rev-vdW-DF2": {"core_hours": 211.13}, "optB88-vdW": {"core_hours": 210.33}, "HSE06-D3(BJ)": {"core_hours": 30.07, "card_hours": 0.14}, "ωB97M-V": {"core_hours": 180.86, "card_hours": 0.37}, "searches, and other runs": {"core_hours": 730.03, "card_hours": 0.28}}}